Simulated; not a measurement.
{"formula": "Ca2ZrNbN4", "space_group": "P2/m", "property": "optical response and colour of a metal", "method": {"name": "r²SCAN", "program": "dft", "known_error": "In our tests on 21 metals, its reflectance near 633 nm missed the measured one by 4 percentage points in the median, but by 19 to 28 in copper, TiN and AuAl₂, and in an earlier test by 38 in VN."}, "notes": ["The spectrum is that of independent particles, without local fields or spin–orbit coupling. The free electrons' damping isn't calculated, but taken as 0.1 eV. The transitions between bands are smeared by 0.1 eV, and their lifetimes, which would smooth peaks and dips, are left out.", "A reflectance is a flat surface's at normal incidence, and the colour is that of its mirror reflection in daylight. They and ε are means over polarisations. The film is free-standing and has that mean ε, and the sunlight is AM1.5G. The sphere is far smaller than the wavelength, and a value for a range is a mean over photon energy.", "The lowest plasmon is taken as the first energy at which ε₁ rises through zero with an ε₂ under 2, or under 5 if that zero is sharp. The strongest peak of energy loss can lie far higher."], "structure": {"cell": {"a": 5.613, "b": 3.238, "c": 5.865, "beta": 108.49}, "sites": [["Ca", "1a", 0, 0, 0], ["Ca", "1e", 0.5, 0.5, 0], ["Zr", "1f", 0, 0.5, 0.5], ["Nb", "1g", 0.5, 0, 0.5], ["N", "2m", 0.2469, 0, 0.7137], ["N", "2n", 0.2683, 0.5, 0.2858]], "relaxed_in": "r²SCAN", "starting_structure": "a calculated one from the Alexandria database"}, "values": {"unscreened_plasma_energy_of_free_electrons_eV": 4.06, "least_unscreened_plasma_energy_over_polarisations_eV": 3.69, "polarisation_of_plasmon_and_onset": "in the direction in which the crystal conducts best", "lowest_plasmon_eV": 1.53, "interband_onset_eV": null, "width_of_clear_window_above_plasmon_eV": 0.78, "reflectance_percent": {"450 nm": 32, "550 nm": 23, "633 nm": 15, "650 nm": 14}, "permittivity_at_633_nm": {"ε1": 5.1, "ε2": 0.73}, "interband_ε2": {"0.5 eV": 1.9, "0.75 eV": 1.1, "1 eV": 2.3, "1.25 eV": 1.2, "1.5 eV": 0.48, "2 eV": 0.52, "3 eV": 9.0, "5 eV": 3.5}, "colour_CIELAB": {"L*": 54, "a*": -6, "b*": -15, "C*": 16}, "sunlight_absorbed_by_an_opaque_piece_percent": 62, "daylight_through_a_10_nm_film_percent": 78, "width_of_hyperbolic_range_eV": 0.0, "absorption_of_a_small_sphere_in_water_um2_per_um3": {"400 to 700 nm": 5.8, "700 to 1350 nm": 21}, "mean_interband_ε2_from_800_to_2500_nm": 1.4}, "ground_state": {"method": "r²SCAN", "program": "dft", "energy_above_hull_meV_per_atom": 15, "magnetic_order": "none"}, "notes_on_the_results": {"notes": ["The free electrons' plasma energy is 4.06 eV (4.4 along b, 4.0 at 8° from a and 3.7 nearly perpendicular to the ab plane). The plasmon is given for light polarised in the direction in which the crystal conducts best. With the transitions between bands, the lowest plasmon lies at 1.53 eV, where that polarisation's ε₁ rises through zero and ε₂, with the free electrons' part, is 0.92.", "Up to 8 eV, the mean ε₂ of the transitions between bands has local peaks of 2.5 at 1.0 eV and 9.2 at 3.1 eV. For light polarised in the direction in which the crystal conducts best, the ε₂ of the transitions between bands is already over 1 at 0.3 eV, the lowest energy that is looked at, so no onset is given. But it falls under 1 higher up. Counting only energies below 5 eV, it stays there longest from 0.94 eV, and that stretch ends at 2.31 eV. It stays under 1 from the plasmon up to 2.31 eV, which is a clear window of 0.78 eV.", "At 633 nm, depending on the polarisation, the reflectance runs from 13 to 18%, a contrast of 5 points.", "Between 0.5 and 5 eV, a small sphere of it in water absorbs with its most prominent peak at 1.30 eV, where its cross-section for each volume is 59 μm² per μm³ and ε is −3.8 + 1.5i for the polarisation that absorbs most. The sphere's plasmon needs ε₁ near −3.5 and a small ε₂.", "From 1.41 eV to 1.53 eV, ε₁ is negative for one polarisation and positive for another, and that is the widest of several such stretches. But to count as hyperbolic it has to be larger in size than ε₂ in both, and no such range is 0.05 eV wide. Within that stretch it comes nearest at 1.48 eV, where ε is −0.76 + 1.0i along b and 0.98 + 1.2i at 36° from a."]}, "run_times": {"this_property": ["r²SCAN single point with independent-particle optics (8 atoms, 616 k-points, 308-point k-mesh for the optics, 87 bands, k·p interpolation between the k-points): 66 s on 4 vCPUs (AMD EPYC)."]}}